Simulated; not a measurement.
{"formula": "ZnC2O4·4H2O", "space_group": "P3_121", "property": "lattice thermal conductivity", "of": {"temperature_K": 300}, "method": {"name": "the phonons' Boltzmann equation with three-phonon, four-phonon and isotope scattering, and wave-like tunnelling between branches, on forces from r²SCAN+rVV10", "program": "The DFT code, phono3py 4.13 and FourPhonon 1.3, with our own scripts for the force constants", "known_error": "In our tests near 300 K, some in PBEsol, crystals that were too anharmonic for this method or had imaginary modes came out at 0.3 to 4 times the measured value."}, "notes": ["An element's sites are numbered in the order in which the structure lists them.", "Wavevectors q are in the reciprocal axes of the conventional cell.", "The remaining notes are on the crystal's structure and ground state.", "The gap in r²SCAN+rVV10 is typically 20 to 30% too narrow, by our tests."], "caution": "Some of these results are doubtful; see the notes after them.", "structure": {"cell": {"a": 7.239, "c": 11.733}, "sites": [["Zn", "3a", 0.3029, 0, "1/3"], ["H", "6c", 0.0159, 0.4719, 0.2887], ["H", "6c", 0.0094, 0.2547, 0.2882], ["H", "6c", 0.1391, 0.5217, 0.8556], ["H", "6c", 0.2027, 0.6952, 0.754], ["C", "3b", 0.7483, 0, "5/6"], ["C", "3b", 0.9632, 0, "5/6"], ["O", "6c", -0.0658, 0.3256, 0.3178], ["O", "6c", 0.0241, 0.8919, 0.4365], ["O", "6c", 0.1245, 0.7305, 0.2343], ["O", "6c", 0.1096, 0.5459, 0.7781]], "relaxed_in": "r²SCAN+rVV10", "starting_structure": "a measured one from the Crystallography Open Database"}, "values": {"conductivity_W_per_m_K": null}, "ground_state": {"method": "r²SCAN+rVV10", "program": "dft", "energy_above_hull_meV_per_atom": 41, "magnetic_order": "none"}, "notes_on_the_results": {"notes": ["The conductivity isn't settled, since at 300 K the calculated widths of its phonons are on average 70.0% of their frequencies, counting none as over 100%, and we trust this perturbation theory only up to 8%. Without four-phonon scattering, whose calculated rates are unsure once they are so high, the mean width would be 14.1%. The fitted force constants give no imaginary phonon.", "Much of the heat would pass by tunnelling between modes, which this method overestimates in a crystal of weakly bound layers, chains or molecules. The solution itself came to 2.12 W/(m K), as a mean over directions. That and the figures below may be far off, and count as no values. In our tests, crystals that were too anharmonic mostly came out at 0.4 to 0.9 times their measured conductivities, but CuI at 4 times. The force constants were fitted to the forces in 48 randomly displaced supercells, with Born charges found by perturbation theory with r²SCAN.", "By direction, the solution came to 2.09 W/(m K) in the plane of a and b, and 2.17 along c. The lowest isn't settled, since much of it is tunnelling between modes, which this method overestimates across weakly bound layers or chains.", "The heat capacity is 2.28 MJ/(m³ K). In displacements as large as classical thermal motion's, the cubic forces are 17% of the harmonic ones. The strongest bonds set that figure, which says little of a loosely held atom. Over all the modes, most of which carry little heat, the phonons' widths are on average 70.0% of their frequencies, and would be 14.1% without four-phonon scattering. Four-phonon collisions make 72% of the scattering of those that carry the heat.", "Half of the heat is carried by phonons below 35 cm⁻¹, and nine tenths below 177, in a spectrum that reaches 3687 and whose widest gap runs from 1699 to 3256. Half is carried by free paths of over 0.35 nm, in modes that hold 1.0% of the heat capacity. Half is carried by phonons that are faster than 1.3 km/s, and half by those that live longer than 0.32 ps. These medians follow whichever modes still carry the heat, so more scattering can raise them.", "By frequency, in steps of 25 cm⁻¹ from zero, the shares of the heat are 35, 31, 14, 3, 4, 2, 2, 2, 2 and 1%, with 5% above 250. By branch, counted from the lowest at each wavevector, the first 6 carry 11, 36, 3, 12, 3 and 4%, and the other 165 together 31%.", "These are the 8 modes with the largest shares of the heat on this mesh of 75 wavevectors, each with its number of equivalent wavevectors, its frequency, speed and lifetime, and their joint share: branch 2 at q = (1/5, 0, 0), ×6, 19 cm⁻¹, 1.4 km/s, 1.6 ps, 13.3%; branch 2 at q = (0, 1/5, 1/3), ×6, 25 cm⁻¹, 1.5 km/s, 1.1 ps, 8.6%; branch 4 at q = (1/5, 0, 0), ×6, 38 cm⁻¹, 2.3 km/s, 0.33 ps, 7.2%; branch 2 at q = (1/5, 1/5, 1/3), ×12, 34 cm⁻¹, 1.5 km/s, 0.36 ps, 4.4%; branch 2 at q = (1/5, 0, 1/3), ×6, 23 cm⁻¹, 1.7 km/s, 0.37 ps, 3.9%; branch 1 at q = (1/5, 0, 0), ×6, 16 cm⁻¹, 1.8 km/s, 0.18 ps, 2.4%; branch 1 at q = (0, 0, 1/3), ×2, 14 cm⁻¹, 1.6 km/s, 0.63 ps, 2.2%; branch 4 at q = (0, 0, 1/3), ×2, 31 cm⁻¹, 2.0 km/s, 0.36 ps, 2.0%. The modes nearest Γ also stand for the longer waves that the mesh misses, so their shares, and those of the lowest frequencies, depend on the mesh. The four-phonon rates are sampled at random, so the lifetime and share of a mode that is scattered mostly that way can be far off.", "It would be 5% higher without four-phonon scattering, the same with one isotope of each element, and the same by relaxation times, which treat every collision as resisting the flow. Tunnelling between modes gives 99% of it, or 2.1 W/(m K), which is left out of the shares of the heat above. In grains of 100 nm, whose walls scatter every phonon, it is 2.12 W/(m K), or 100% as much. That includes 2.1 W/(m K) of tunnelling, which was calculated again with the walls' scattering added to the modes' widths. Of the heat in those grains, tunnelling aside, half is carried below 35 cm⁻¹ and nine tenths below 177, and the lowest three branches carry 50%. Tunnelling isn't calculated again for the mean values without four-phonon scattering and with one isotope of each element, but is held at 2.1 W/(m K).", "By the fitted force constants, the lowest optical mode at Γ is 30 cm⁻¹, moving the atoms mostly perpendicular to c, with 63% of its kinetic energy on O (21% on O4 and 15% on O2) and 23% on Zn; and the lowest mode of the waves that double the cell, at A, is 18 cm⁻¹, moving the atoms mostly perpendicular to c, with 58% of its kinetic energy on O (18% on O3 and 14% on O4), 27% on Zn and 11% on C. Under 40 cm⁻¹ the fit can be off by tens of cm⁻¹, and can hide a weak instability. A mode can be low because its atoms are heavy, so these shares needn't show which atom is held most loosely.", "At 300 K its phonons are strongly damped. Heat then also shifts their frequencies, which is left out, and can change the value by a third or more. The widths and the four-phonon share may be too high, and the conductivity too low, since the crystal has stiff bonds, with phonons up to 3687 cm⁻¹, and where such bonds swing, as in a molecular ion, this method can overstate four-phonon scattering. Hydrogen's zero-point motion is large, and its effect on the force constants is left out. In our test, r²SCAN gave LiH 1.5 times its measured conductivity, and NaH 3 times a pressed pellet's.", "In its harmonic spectrum, by frozen waves, a mode at Γ or on the zone's boundary is too soft, beside the calculation's noise, to be sure of its frequency or that it's real.", "The remaining notes are on the crystal's structure and ground state.", "The crystal's relaxation moved far from the starting structure.", "Its volume ends 8% smaller than in the measured structure from which it began. The calculation leaves out thermal and zero-point expansion."]}, "run_times": {"this_property": ["Drawing of randomly displaced supercells: 7 s on 4 vCPUs (AMD EPYC).", "r²SCAN+rVV10 single point, 52 runs: from 7 s (171 atoms, 1 k-point) to 47 s (285 atoms, 4 k-points) on 16 vCPUs (Intel Xeon), summing to 18 min.", "r²SCAN DFPT permittivity and Born charges with their ground state (57 atoms, 36 k-points, further k-points of its own for the field's response): 44 s on 16 vCPUs (Intel Xeon).", "phono3py and FourPhonon, phonon Boltzmann transport with three-phonon scattering and randomly sampled four-phonon processes, after a fit of force constants to given forces (57 atoms, 75 three-phonon q-points): 11 min on 16 vCPUs (Intel Xeon).", "Together these used 7.8 vCPU-hours."]}}